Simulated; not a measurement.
{"material": "amorphous SiO₂/largely crystalline HfO₂ with an oxide layer of 75% Ca and 25% In", "family": "dipole layers between amorphous silica and largely crystalline hafnia", "design": {"dopant": "In", "codopant": "Ca", "share": 75}, "added_cations_1e14_per_cm2": {"Ca": 5.44, "In": 1.81}, "method": "Learned potentials made this structure. NEP89 quenched the two films, and PET-MAD relaxed them, and then, with every mass set to 25 u, melted the middle of the stack at 5000 K, held it at 3200 K for 4.5 ps, cooled it to 1400 K in 9 ps and then to 100 K, and relaxed it. r²SCAN at 500 eV (PAW, Γ point, dipole correction) then relaxed it for up to 12 steps, towards 0.12 eV/Å. Atoms tagged 0 stayed where the potentials put them, and those tagged 2 moved as one body. The undoped stacks' and crystalline oxides' values were calculated beforehand in the DFT code, with the same PAW files. A threshold shift is the vacuum step of a blank, which is the same stack with a layer of HfO₂, less this stack's.", "check_against_measurements": "This method missed its check: for six elements, differences between mean shifts were 0.32 V off, where 0.25 was allowed and predicting no change gives 0.44. That supports a large change's direction, and not its size. The other quantities are unchecked. No measured shift was compared for Ca. No measured shift was compared for In.", "limits": "There is no silicon channel, gate metal or fixed charge, and the layer was put at the interface by hand. The potentials have no explicit long-range electrostatics. PET-MAD's energies favour large dipoles more than r²SCAN's do, so it probably exaggerates differences between layers. The slab's free faces can set its gap. The melt's height is fixed by an assumed volume for each oxide, which the added thickness mostly repeats.", "note": "This is one small glass. Its step scatters from glass to glass by 0.6 to 1.2 V, depending on the layer, so only the mean of many is a prediction. A state's shares are as the DFT code divides it among the atoms, and another division would give other shares.", "zero_of_the_shifts": "The blank only adds HfO₂ to HfO₂, which should shift nothing, yet its vacuum step lies 0.26 ± 0.05 V from that of the stack with no layer, for an unknown cause. So the zero of these shifts is unsure by about that much, and those from the blank were mostly more negative than the measured ones.", "threshold_shift_of_all_cells_V": {"mean": -0.703, "standard_error": 0.071, "cells": 127, "mean_from_the_stack_with_no_layer": -0.442}, "r2SCAN": {"vacuum_step_hafnia_less_silica_eV": 0.234, "slab_gap_eV": 3.14, "highest_filled_state_shares": {"O": 0.95, "Si": 0.0, "Hf": 0.05, "Ca": 0.0, "In": 0.0}, "lowest_empty_state_shares": {"O": 0.53, "Si": 0.02, "Hf": 0.04, "Ca": 0.04, "In": 0.36}, "threshold_shift_V": -1.822, "largest_force_left_eV_per_angstrom": 0.092, "dopants": {"Ca": {"effective_coordination_number": 4.65, "oxygen_bond_angstrom": 2.361, "share_of_its_oxygens_on_Si": 0.65, "share_of_its_oxygens_on_Hf": 0.4}, "In": {"effective_coordination_number": 4.71, "oxygen_bond_angstrom": 2.151, "share_of_its_oxygens_on_Si": 0.1, "share_of_its_oxygens_on_Hf": 0.9}}, "Si_O_Si_bridges": 42, "oxygens_on_one_Si": 12, "O_O_bonds": 0}, "structure_from_the_learned_potentials": {"cell_angstrom": [10.5, 10.5, 29.0], "elements": "O Si O O Si O O O O O O O Si Si O O Si Si O O Si O O O O O O Si Si O Si Si O Si Si Si O Si O O O Si Si O O O O O Si Si O O Si Si O O O O O O Si O O O O Si O O O O Si O O O O Hf O O Hf O O O O O O O Hf O O O O O O Hf O O O O Hf O O O Hf Hf O O Hf Hf O O O O O O O O Hf O Hf O Hf Hf O Hf O Hf O Hf O Hf Hf O Hf O O Hf O Hf Hf O O Hf O Hf Ca In O O O Ca O O Ca Ca O O O Ca O In Ca", "tags": "11101010001001110000010010011111101100010101111100010010000101001011001012222211221111222121212211221211112221111112122212222121211121212221121111111111111111111", "positions_angstrom": [[2.437, 4.781, 13.846], [2.234, 6.722, 11.529], [0.201, 1.401, 10.367], [10.174, 3.996, 5.418], [5.359, 4.364, 11.783], [6.128, 1.006, 5.895], [4.719, 3.837, 10.407], [4.032, 7.667, 8.519], [0.287, 7.834, 7.733], [8.171, 8.088, 8.083], [5.958, 10.065, 12.52], [9.475, 1.37, 5.809], [5.433, 10.312, 6.79], [3.284, 4.228, 9.736], [9.662, 9.208, 10.047], [9.411, 0.162, 12.129], [9.619, 8.668, 8.483], [2.504, 10.096, 7.051], [2.319, 4.42, 5.796], [2.261, 8.677, 6.249], [0.765, 8.012, 6.189], [7.044, 6.889, 10.206], [1.303, 0.606, 6.678], [10.314, 9.224, 5.578], [5.235, 6.008, 11.958], [5.412, 8.695, 6.472], [7.575, 3.194, 5.719], [0.896, 4.676, 13.161], [4.911, 0.09, 11.343], [2.885, 5.574, 10.531], [6.902, 6.195, 11.666], [9.398, 0.325, 10.532], [10.207, 4.05, 9.99], [4.936, 7.294, 7.215], [3.615, 3.772, 14.306], [0.691, 2.942, 10.63], [6.409, 2.52, 8.022], [6.594, 1.3, 9.083], [6.242, 6.45, 7.662], [2.178, 3.069, 10.006], [8.523, 5.543, 8.641], [8.07, 9.542, 16.334], [10.264, 0.127, 6.462], [8.094, 1.017, 9.757], [0.835, 3.231, 12.252], [3.68, 0.718, 12.163], [4.563, 4.12, 15.54], [7.445, 7.139, 12.806], [9.132, 2.937, 6.126], [0.816, 5.0, 6.05], [6.099, 10.469, 8.273], [2.095, 7.952, 10.423], [6.217, 2.586, 6.397], [9.75, 4.507, 8.515], [2.935, 7.383, 12.808], [9.269, 3.171, 7.73], [0.504, 5.069, 7.648], [4.152, 6.164, 6.338], [0.719, 6.55, 5.485], [4.41, 9.272, 10.512], [3.755, 4.588, 6.569], [10.281, 4.747, 14.262], [2.544, 9.824, 8.643], [3.454, 4.271, 8.132], [9.193, 5.907, 17.866], [7.463, 6.754, 8.655], [4.741, 3.541, 13.046], [7.012, 4.516, 11.668], [3.888, 0.28, 6.649], [4.923, 3.544, 6.07], [3.256, 8.666, 9.538], [9.679, 10.195, 7.925], [9.2, 0.635, 19.839], [2.7, 2.494, 21.562], [10.474, 2.486, 21.757], [4.104, 7.736, 22.052], [2.732, 0.737, 23.513], [7.984, 0.738, 23.514], [5.26, 0.72, 17.86], [1.042, 6.379, 19.16], [10.468, 5.982, 21.762], [7.978, 4.237, 23.528], [3.736, 6.559, 17.604], [3.94, 4.271, 20.0], [4.338, 9.334, 18.037], [7.644, 3.878, 15.741], [9.351, 4.233, 22.053], [2.728, 4.234, 23.523], [0.293, 0.731, 23.572], [8.14, 8.235, 15.428], [2.692, 5.98, 21.565], [2.1, 4.186, 18.248], [7.941, 5.98, 21.567], [7.694, 5.945, 19.229], [7.951, 2.496, 21.567], [10.475, 9.481, 21.754], [6.752, 4.095, 19.024], [6.625, 7.726, 19.161], [1.442, 2.485, 23.145], [7.981, 7.734, 23.518], [0.363, 1.359, 16.304], [5.54, 7.74, 23.582], [2.924, 9.527, 19.42], [5.316, 7.663, 17.215], [0.999, 9.338, 18.843], [9.082, 4.244, 19.985], [4.104, 4.237, 22.052], [6.693, 2.488, 23.15], [5.221, 9.485, 21.761], [3.931, 0.758, 19.899], [4.483, 0.677, 15.968], [9.371, 2.558, 18.01], [9.086, 7.787, 19.842], [2.894, 2.308, 14.445], [4.735, 7.894, 15.374], [0.29, 7.734, 23.577], [6.013, 3.931, 17.005], [5.544, 0.737, 23.575], [9.356, 7.732, 22.05], [5.537, 4.237, 23.581], [7.762, 9.407, 19.414], [4.11, 0.739, 22.049], [2.729, 7.734, 23.52], [6.688, 5.986, 23.153], [5.225, 2.489, 21.76], [7.83, 2.378, 19.378], [5.217, 5.988, 21.766], [0.24, 0.805, 18.322], [2.698, 9.484, 21.564], [2.958, 5.904, 19.287], [10.46, 7.662, 18.126], [0.895, 5.938, 12.09], [1.441, 9.481, 23.145], [9.138, 9.55, 17.642], [7.95, 9.484, 21.565], [2.972, 2.606, 19.312], [0.287, 4.232, 23.579], [9.361, 0.733, 22.047], [6.691, 9.486, 23.147], [6.637, 0.63, 19.516], [6.504, 5.929, 17.301], [1.437, 5.981, 23.149], [1.002, 2.189, 19.448], [2.427, 0.92, 15.873], [2.384, 7.665, 15.116], [0.123, 4.292, 18.65], [3.65, 7.738, 19.991], [8.184, 0.315, 15.3], [2.023, 9.998, 14.661], [8.866, 6.001, 15.491], [5.605, 1.24, 10.389], [6.905, 1.996, 17.39], [5.102, 1.226, 13.945], [1.513, 0.648, 12.722], [0.488, 7.393, 16.304], [2.387, 0.727, 17.904], [4.514, 2.62, 17.941], [8.127, 9.296, 13.289], [6.708, 9.594, 17.259], [8.786, 2.194, 16.021], [5.052, 7.932, 13.216]]}, "structure_after_r2SCAN": {"cell_angstrom": [10.5, 10.5, 29.0], "elements": "O Si O O Si O O O O O O O Si Si O O Si Si O O Si O O O O O O Si Si O Si Si O Si Si Si O Si O O O Si Si O O O O O Si Si O O Si Si O O O O O O Si O O O O Si O O O O Si O O O O Hf O O Hf O O O O O O O Hf O O O O O O Hf O O O O Hf O O O Hf Hf O O Hf Hf O O O O O O O O Hf O Hf O Hf Hf O Hf O Hf O Hf O Hf Hf O Hf O O Hf O Hf Hf O O Hf O Hf Ca In O O O Ca O O Ca Ca O O O Ca O In Ca", "tags": "11101010001001110000010010011111101100010101111100010010000101001011001012222211221111222121212211221211112221111112122212222121211121212221121111111111111111111", "positions_angstrom": [[2.038, 4.879, 13.707], [2.021, 6.687, 11.442], [0.185, 1.366, 10.26], [10.174, 3.996, 5.418], [5.222, 4.453, 11.746], [6.128, 1.006, 5.895], [4.683, 3.882, 10.346], [4.032, 7.667, 8.519], [0.287, 7.834, 7.733], [8.171, 8.088, 8.083], [5.876, 10.112, 12.433], [9.475, 1.37, 5.809], [5.433, 10.312, 6.79], [3.222, 4.199, 9.721], [9.648, 9.201, 10.042], [9.395, 0.212, 12.08], [9.619, 8.668, 8.483], [2.504, 10.096, 7.051], [2.319, 4.42, 5.796], [2.261, 8.677, 6.249], [0.765, 8.012, 6.189], [7.051, 6.895, 10.205], [1.303, 0.606, 6.678], [10.314, 9.224, 5.578], [5.149, 6.109, 11.857], [5.412, 8.695, 6.472], [7.575, 3.194, 5.719], [0.548, 4.708, 12.989], [4.822, 0.136, 11.291], [2.733, 5.495, 10.543], [6.834, 6.212, 11.665], [9.382, 0.323, 10.489], [10.178, 4.037, 9.968], [4.936, 7.294, 7.215], [3.232, 3.869, 14.108], [0.649, 2.906, 10.56], [6.409, 2.52, 8.022], [6.594, 1.3, 9.083], [6.242, 6.45, 7.662], [2.143, 3.007, 9.952], [8.523, 5.543, 8.641], [7.529, 9.84, 16.044], [10.264, 0.127, 6.462], [8.075, 1.017, 9.741], [0.664, 3.226, 12.155], [3.602, 0.779, 12.094], [4.08, 4.338, 15.356], [7.42, 7.109, 12.821], [9.132, 2.937, 6.126], [0.816, 5.0, 6.05], [6.099, 10.469, 8.273], [1.989, 7.884, 10.289], [6.217, 2.586, 6.397], [9.75, 4.507, 8.515], [2.7, 7.366, 12.711], [9.269, 3.171, 7.73], [0.504, 5.069, 7.648], [4.152, 6.164, 6.338], [0.719, 6.55, 5.485], [4.302, 9.256, 10.545], [3.755, 4.588, 6.569], [9.834, 4.724, 13.986], [2.544, 9.824, 8.643], [3.454, 4.271, 8.132], [8.636, 6.175, 17.48], [7.463, 6.754, 8.655], [4.444, 3.676, 12.932], [6.88, 4.539, 11.709], [3.888, 0.28, 6.649], [4.923, 3.544, 6.07], [3.202, 8.632, 9.524], [9.679, 10.195, 7.925], [8.721, 0.904, 19.47], [2.184, 2.759, 21.19], [9.958, 2.75, 21.384], [3.588, 8.0, 21.68], [2.216, 1.002, 23.14], [7.467, 1.002, 23.141], [4.771, 0.978, 17.659], [0.494, 6.647, 18.763], [9.952, 6.247, 21.389], [7.462, 4.501, 23.155], [3.092, 6.915, 17.188], [3.411, 4.566, 19.612], [3.815, 9.609, 17.724], [7.121, 4.107, 15.392], [8.834, 4.497, 21.68], [2.212, 4.499, 23.15], [-0.223, 0.996, 23.199], [7.662, 8.492, 15.21], [2.175, 6.245, 21.192], [1.591, 4.454, 17.859], [7.425, 6.245, 21.194], [7.18, 6.201, 18.905], [7.434, 2.761, 21.194], [9.958, 9.745, 21.381], [6.269, 4.322, 18.747], [6.111, 7.998, 18.87], [0.925, 2.75, 22.772], [7.464, 7.998, 23.145], [-0.1, 1.545, 15.91], [5.023, 8.005, 23.21], [2.384, 9.786, 19.077], [4.805, 7.916, 17.009], [0.494, 9.559, 18.421], [8.603, 4.51, 19.605], [3.588, 4.501, 21.679], [6.176, 2.753, 22.777], [4.704, 9.75, 21.388], [3.423, 1.019, 19.54], [4.059, 0.888, 15.737], [8.898, 2.818, 17.604], [8.583, 8.046, 19.458], [2.534, 2.405, 14.168], [4.407, 8.162, 15.139], [-0.227, 7.998, 23.204], [5.549, 4.143, 16.752], [5.028, 1.001, 23.202], [8.84, 7.996, 21.677], [5.02, 4.501, 23.208], [7.27, 9.671, 19.083], [3.593, 1.003, 21.676], [2.212, 7.998, 23.147], [6.172, 6.25, 22.78], [4.709, 2.754, 21.387], [7.372, 2.624, 19.029], [4.701, 6.253, 21.393], [-0.26, 1.053, 17.938], [2.182, 9.748, 21.191], [2.403, 6.186, 18.916], [9.915, 7.914, 17.706], [0.606, 5.972, 11.903], [0.924, 9.746, 22.772], [8.649, 9.873, 17.286], [7.434, 9.748, 21.192], [2.442, 2.884, 18.969], [-0.23, 4.497, 23.206], [8.844, 0.997, 21.674], [6.174, 9.75, 22.774], [6.156, 0.894, 19.248], [5.922, 6.152, 17.081], [0.92, 6.245, 22.776], [0.483, 2.457, 19.06], [2.027, 1.052, 15.592], [2.065, 7.702, 15.018], [-0.4, 4.568, 18.218], [3.143, 7.99, 19.609], [7.567, 0.594, 14.973], [1.682, 10.052, 14.466], [8.414, 6.215, 15.066], [5.546, 1.257, 10.332], [6.429, 2.232, 17.101], [5.053, 1.323, 13.906], [1.383, 0.647, 12.543], [-0.026, 7.548, 15.903], [1.878, 0.978, 17.597], [4.023, 2.859, 17.643], [7.964, 9.39, 13.138], [6.207, 9.856, 17.01], [8.377, 2.484, 15.606], [4.795, 8.052, 13.052]]}, "run_times": ["melt and quench of 2 cells with the learned potential PET-MAD, 64 runs (161 atoms): 2,178 to 7,550 s each on 4 vCPUs (AMD EPYC, Intel Xeon).", "r²SCAN relaxation, 127 runs (161 atoms): 115 to 838 s each on 16 vCPUs (AMD EPYC, Intel Xeon).", "HSE06 single point, 4 runs (161 atoms): 594 to 730 s each on 16 vCPUs (AMD EPYC)."]}